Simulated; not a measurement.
{"material": "amorphous Zr₇₅Ti₁₈Si₇", "family": "amorphous metals", "design": {"base": "Zr", "second": "Ti", "second_percent": 18, "third": "Si", "third_percent": 7, "fourth": null, "fourth_percent": 0}, "nominal_atomic_percent": {"Si": 7.0, "Ti": 18.0, "Zr": 75.0}, "method": "One cell of this glass, which learned potentials quenched from the melt and DFT then relaxed. One cell's values scatter about the glass's. So fast a quench leaves more disorder than a real glass has, and the composition may really crystallise or unmix. VASP then calculated the cells in r²SCAN at one k-point, without spin. A cell counts as relaxed if no force is over 0.15 eV/Å. For the moduli, our DFT code relaxed the atoms of this cell further, to a tolerance of 0.01 eV/Å, in r²SCAN at one k-point, at VASP's volume and with spin treated as in VASP. No atom moved by more than 0.09 Å. Our DFT code then relaxed the atoms again under each of six strains, at ±1%. A cell gives no moduli if an atom then moves by over 0.15 Å. One k-point is coarse for a metal, so a finer mesh could move the moduli either way. The moduli are Voigt's averages, an upper bound. Neighbours are counted within the mean of their solid-angle shells, and their means are over the atoms. The mean bond length averages each kind of bond's median. The formation energy is from the elements' crystals and molecules, whose runs had their own cutoff and k-meshes, with no correction.", "check_against_measurements": {"summary": "Against measurements on amorphous metals, this method's mean error, and its root-mean-square error in a change, were: density 3% high and 9% (31 cases); Young's modulus 9% low and 17% (58 cases, and 2 with no value). Over amorphous materials of all sorts, they were 1% high and 2% for 50 bond lengths, and 1% high and 13% for 53 coordination numbers. No formation energy or thermal conductivity was compared. Magnetisations were compared almost only for alloys rich in Fe, Co and Ni. The spins start parallel, so a dilute alloy can keep a moment here and really be no ferromagnet, as Co₄₅Y₅₅ did, with 0.12 T. Moduli for which DFT relaxed the atoms under strain, as here, weren't compared with measurements. In those that were, a learned potential proposed how the atoms shift, which relaxes them less fully, and so gives stiffer values. So this record's method is probably further below measured moduli, on average, than that comparison shows.", "properties": {"density": {"bar": "missed, with an error in a change of 9%, against a bar of 5.5% and 80% for predicting no change", "least_change_taken_as_resolved": "10%"}, "Young's modulus": {"bar": "unchecked", "least_change_taken_as_resolved": "22%"}}}, "atoms_in_the_cell": {"Si": 7, "Ti": 18, "Zr": 75}, "density_g_per_cm3": 6.102, "youngs_modulus_gpa": 65.964, "mean_coordination": 12.12, "mean_bond_length_angstrom": 3.114, "formation_energy_ev_per_atom": -0.007, "bulk_modulus_gpa": 95.171, "shear_modulus_gpa": 23.822, "failures": [], "structure_from_the_learned_potential": {"cubic_cell_side_angstrom": 12.908, "positions_angstrom": {"Si": [[1.27, 3.383, 6.824], [7.885, 4.002, 6.706], [1.084, 2.5, 2.155], [11.304, 4.955, 2.627], [9.681, 11.511, 6.188], [4.305, 0.621, 10.773], [10.553, 8.177, 0.326]], "Ti": [[1.98, 6.186, 11.802], [5.311, 4.74, 6.823], [10.284, 9.675, 4.339], [2.609, 5.591, 6.315], [11.348, 2.258, 3.206], [12.299, 5.499, 10.617], [12.85, 7.88, 8.926], [4.149, 10.185, 6.56], [9.08, 2.186, 8.214], [10.261, 12.4, 2.268], [6.303, 2.039, 7.356], [1.067, 1.617, 4.543], [12.711, 8.284, 11.801], [10.069, 7.214, 2.791], [7.232, 5.751, 4.806], [1.507, 7.998, 6.456], [9.194, 9.776, 1.816], [3.548, 8.163, 8.276]], "Zr": [[3.931, 4.667, 4.146], [3.749, 10.873, 9.696], [1.789, 5.455, 8.934], [4.435, 12.889, 7.965], [3.456, 2.752, 8.788], [6.289, 9.458, 8.645], [1.136, 0.555, 7.172], [11.821, 9.756, 6.809], [9.415, 12.782, 10.575], [5.112, 8.653, 11.234], [12.471, 5.652, 7.0], [0.052, 0.009, 1.978], [11.111, 12.908, 8.088], [3.62, 1.823, 2.897], [6.069, 9.459, 1.074], [7.539, 6.651, 10.706], [4.896, 6.184, 12.67], [4.944, 7.46, 5.77], [9.965, 5.003, 8.452], [10.061, 4.715, 5.102], [6.951, 4.146, 9.34], [2.737, 8.452, 0.783], [9.381, 10.125, 8.702], [2.647, 4.63, 1.264], [7.632, 12.375, 7.831], [9.072, 1.369, 5.42], [1.653, 0.178, 10.069], [1.562, 10.497, 7.736], [12.252, 10.688, 9.918], [12.557, 2.748, 9.062], [12.327, 7.285, 4.347], [5.876, 12.821, 5.311], [4.683, 5.982, 9.524], [6.453, 11.568, 10.746], [10.339, 7.648, 10.236], [5.441, 12.331, 2.397], [2.546, 11.315, 2.169], [1.198, 10.073, 4.61], [7.534, 9.649, 6.171], [5.622, 3.809, 1.684], [11.914, 12.439, 4.882], [8.65, 4.374, 2.425], [4.604, 9.771, 3.795], [2.099, 8.788, 10.614], [7.457, 3.943, 12.42], [10.098, 3.075, 10.781], [7.558, 8.379, 3.658], [3.645, 2.299, 5.934], [12.238, 0.787, 11.753], [7.878, 1.356, 2.575], [8.076, 11.515, 3.906], [12.319, 9.607, 2.07], [0.705, 4.43, 4.052], [12.337, 3.57, 0.461], [7.381, 6.691, 7.632], [6.447, 2.984, 4.525], [2.468, 1.142, 0.105], [9.917, 7.509, 6.321], [4.468, 3.387, 11.568], [10.85, 10.932, 12.61], [1.496, 3.387, 11.226], [2.971, 12.393, 4.913], [9.68, 1.764, 0.382], [2.348, 7.276, 3.609], [0.045, 6.598, 1.234], [7.962, 12.006, 0.488], [1.024, 11.118, 12.509], [6.912, 1.547, 10.248], [8.417, 9.405, 11.669], [5.851, 1.179, 0.1], [4.072, 11.317, 12.598], [5.319, 6.78, 2.638], [11.661, 2.442, 6.251], [7.85, 6.969, 0.837], [10.162, 5.509, 12.743]]}}, "structure_relaxed_by_dft": {"cubic_cell_side_angstrom": 12.906, "positions_angstrom": {"Si": [[1.463, 3.376, 6.73], [8.061, 4.576, 6.805], [1.122, 2.431, 2.192], [11.374, 4.941, 2.554], [9.725, 11.474, 6.236], [4.018, 0.828, 10.711], [10.406, 8.211, 0.415]], "Ti": [[2.23, 5.931, 11.653], [5.439, 4.881, 6.832], [10.088, 9.56, 4.379], [2.796, 5.636, 6.355], [11.487, 2.166, 3.173], [12.438, 5.446, 10.78], [12.563, 7.675, 8.816], [3.816, 10.118, 6.574], [9.297, 2.431, 8.037], [10.313, 12.399, 2.244], [6.519, 2.177, 7.299], [1.223, 1.5, 4.537], [12.515, 8.151, 11.84], [9.924, 7.172, 2.861], [7.389, 5.912, 4.65], [1.555, 7.999, 6.453], [9.022, 9.892, 1.734], [3.471, 7.997, 8.3]], "Zr": [[3.974, 4.597, 4.18], [3.459, 10.866, 9.641], [1.703, 5.391, 8.876], [4.64, 0.002, 7.985], [3.699, 2.907, 8.649], [5.965, 9.81, 8.507], [1.451, 0.637, 7.312], [11.659, 9.48, 6.7], [9.377, 12.803, 10.508], [4.863, 8.62, 11.112], [12.583, 5.615, 6.682], [0.06, 12.84, 1.975], [11.199, 12.871, 8.045], [3.739, 1.702, 2.902], [5.925, 9.411, 0.91], [7.298, 6.73, 11.087], [4.786, 6.263, 0.001], [5.035, 7.551, 5.816], [10.343, 5.077, 8.472], [10.18, 4.497, 5.03], [7.348, 4.364, 9.426], [2.756, 8.5, 0.725], [9.15, 9.832, 8.56], [2.667, 4.544, 1.334], [7.873, 12.626, 7.966], [9.322, 1.266, 5.365], [1.352, 12.823, 10.155], [1.182, 10.5, 7.744], [11.918, 10.382, 9.919], [12.513, 2.764, 8.934], [12.219, 7.269, 4.319], [5.991, 12.788, 5.334], [4.679, 5.855, 9.608], [6.26, 11.69, 10.702], [10.191, 7.551, 10.39], [5.557, 12.134, 2.361], [2.627, 11.319, 2.156], [1.126, 10.008, 4.611], [7.415, 9.767, 6.144], [5.707, 3.759, 1.814], [12.007, 12.289, 4.904], [8.713, 4.336, 2.423], [4.516, 9.778, 3.876], [1.804, 8.645, 10.541], [7.45, 3.839, 12.5], [10.272, 3.163, 10.826], [7.352, 8.679, 3.59], [3.894, 2.199, 5.918], [12.207, 0.89, 11.814], [7.879, 1.385, 2.516], [8.202, 11.652, 3.905], [12.188, 9.598, 2.168], [0.78, 4.432, 3.98], [12.587, 3.648, 0.382], [7.224, 7.072, 8.129], [6.756, 3.127, 4.698], [2.355, 1.178, 0.109], [9.604, 7.191, 6.178], [4.475, 3.537, 11.713], [10.826, 10.953, 12.633], [1.605, 3.019, 10.909], [3.036, 12.365, 4.942], [9.784, 1.826, 0.399], [2.373, 7.262, 3.63], [0.187, 6.669, 1.278], [7.969, 12.128, 0.278], [0.89, 10.845, 12.629], [6.761, 1.669, 10.192], [8.298, 9.554, 11.581], [5.668, 1.161, 0.08], [3.915, 11.366, 12.492], [5.363, 6.777, 2.754], [11.874, 2.382, 6.16], [7.854, 6.974, 0.97], [10.18, 5.5, 12.774]]}}, "run_times": ["tight r²SCAN relaxation in our DFT code, 6 runs (100 atoms): 36 to 184 s each on 16 vCPUs (AMD EPYC).", "r²SCAN relaxations in our DFT code at a strain of each sign, 22 runs (100 atoms): 70 to 232 s each on 16 vCPUs (AMD EPYC, Intel Xeon)."]}